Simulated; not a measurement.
{"formula": "BaGd2CuO5", "space_group": "Pnma", "property": "effective masses", "method": {"name": "r²SCAN without spin–orbit coupling or phonons, as the bare bands' conductivity masses, averaged over each edge's carriers at 300 K", "program": "The DFT code and BoltzTraP2 26.3.1"}, "notes": ["A carrier's mass is the harmonic mean over directions.", "The distance to the next band is the least at one k-point, among the states within 0.1 eV of the edge.", "Spin–orbit coupling on its heavy atoms can change the masses markedly.", "The moments are held in their order, which a real crystal may have lost at 300 K. Another order, even of nearly the same energy, can halve or double a heavy mass.", "Values are capped at 50 mₑ. A heavier mass is only rough, and the interpolation's noise can make it far too light.", "Coordinates of k are in the reciprocal axes of the conventional cell.", "The remaining notes are on the crystal's structure and ground state.", "r²SCAN can choose the wrong magnetic order, or give one to a crystal that really has none."], "caution": "Some of these results are doubtful; see the notes after them.", "values": {"electron_mass_mₑ": 12, "electron_masses_by_direction_mₑ": {"along b": 6.0, "along a": 14, "along c": "over 50"}, "electron_density_of_states_mass_mₑ": 16, "effective_density_of_conduction_states_at_300_K_per_cm3": 1.6e+21, "conduction_bottom_at": "zone-boundary point k = (0.5, 0.5, 0.5)", "distance_to_the_next_conduction_band_of_its_spin_eV": 0.0, "hole_mass_mₑ": 5.1, "hole_masses_by_direction_mₑ": {"along b": 2.5, "along a": 5.3, "along c": "over 50"}, "hole_density_of_states_mass_mₑ": 8.7, "effective_density_of_valence_states_at_300_K_per_cm3": 6.4e+20, "valence_top_at": "zone-boundary point k = (0.5, 0, 0.5)", "distance_to_the_next_valence_band_of_its_spin_eV": 0.0}, "structure": {"cell": {"a": 12.281, "b": 5.721, "c": 7.239}, "sites": [["Ba", "4c", 0.0944, 0.25, 0.0683], ["Gd", "4c", 0.212, 0.25, 0.6134], ["Gd", "4c", 0.4258, 0.25, 0.8953], ["Cu", "4c", 0.3393, 0.25, 0.2829], ["O", "4c", 0.401, 0.25, 0.5781], ["O", "8d", 0.0673, 0.5098, 0.6674], ["O", "8d", 0.2279, 0.0072, 0.3513]], "relaxed_in": "r²SCAN", "starting_structure": "a calculated one from the Materials Project"}, "ground_state": {"method": "r²SCAN", "program": "dft", "energy_above_hull_meV_per_atom": 0, "magnetic_order": "antiferromagnetic"}, "notes_on_the_results": {"notes": ["Electrons, whose edge lies at the zone-boundary point k = (0.5, 0.5, 0.5): 5.98 mₑ along b, 14.3 along a and 300 along c, with a harmonic mean of 12.5. Their density-of-states mass, with all bands and valleys, is 15.7 mₑ. Two bands of one spin meet at the edge, to within 5 meV.", "Holes, whose edge lies at the zone-boundary point k = (0.5, 0, 0.5): 2.51 mₑ along b, 5.32 along a and 240 along c, with a harmonic mean of 5.08. Their density-of-states mass, with all bands and valleys, is 8.67 mₑ. Two bands of one spin meet at the edge, to within 5 meV.", "HSE06 puts the conduction bottom near k = (0.49, 0.35, 0), so the electrons' masses may differ from these.", "HSE06 puts the valence top at zone-boundary point k = (0.5, 0, 0), so the holes' masses may differ from these.", "The gap of these bands, 1.53 eV, is well under HSE06's, 3.63, but HSE06 can overstate the gaps of such compounds, so either may be the nearer.", "The remaining notes are on the crystal's structure and ground state.", "In rougher runs, whose k-points may differ, another magnetic order lies only 2.0 meV per Gd or Cu atom above the one that is given, and has a gap in r²SCAN that is about 0.6 eV narrower.", "Without a U, the gap in r²SCAN of a compound with moments on an open d shell can be several times too narrow."], "on_the_method": {"known_error": "We have no test on magnets or on bands as narrow as its electrons' and holes', whose masses depend strongly on the functional, and whose real carriers often hop as small polarons."}}, "run_times": {"this_property": ["r²SCAN single point with band energies, 8 runs (36 atoms, 96 k-points, spin-polarised): from 57 s (bands at 2 k-points) to 5.7 min (bands at 160 k-points) on 16 vCPUs (AMD EPYC), summing to 26 min.", "BoltzTraP2, band interpolation and Boltzmann transport (36 atoms, 16 bands, 212 irreducible k-points): 8 s on 4 vCPUs (AMD EPYC).", "Together these used 7.0 vCPU-hours."]}}